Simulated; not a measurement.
{"material": "WSi₂ on AlGaAs₂(001)", "family": "semiconductors under one contact", "design": {"semiconductor": "AlGaAs2", "face": "(001)", "contact": "WSi2"}, "name": "WSi₂ on AlGaAs₂(001)", "semiconductor": "AlGaAs2", "semiconductor_face": "(001)", "contact": "WSi2", "contact_structure": "MoSi₂ type", "contact_space_group": "I4/mmm", "spin": "none, so any magnetic order is left out", "terminating_element": null, "segregated_element": null, "method": "Periodic cells of alternating semiconductor and contact, each with two interfaces and its own orientation of the contact, which takes the strain. The learned potential PET-MAD chose each cell's endings and arrangement. Our DFT code then relaxed all but the semiconductor's middle in r²SCAN (PAW, 480 eV). A barrier joins r²SCAN's Fermi level to the bulk's HSE06 band edges through the electrostatic potential in that middle, with spin–orbit coupling in the valence edge. It and the interface energy are means of the cell's two interfaces. The interface energy is against the bulk semiconductor and the strained contact, whose strain energy is the learned potential's, at the chemical potentials given, which are in the middle of any range that is left free, and against the pure element for any added atoms. That with no reservoir has each cell at the potentials that favour it least, of those that the two crystals allow with the difference between the two mixed elements held as given. A relaxation has settled once its forces are under 0.12 eV/Å and the next step promises under 0.03 eV, or once they are under 0.35 eV/Å and two steps have gained under 0.03 eV.", "check_against_measurements": {"summary": "The calculated electron barriers were compared with 84 published values, for cleanly laid metals and a few silicides on 16 semiconductors, and their difference between two semiconductors under one contact was 0.42 eV off (root mean square), or 0.38 eV without two partly finished cases. Diamond, SiC, GaN and ZnO were then set aside, as their barriers had been 0.6 to 1.2 eV off in separate checks of changing the contact, and on the other eleven it was 0.30 eV off, against 0.58 eV for predicting none, with barriers that were 0.16 eV too low on average, and nearly 0.4 eV on ZnS, ZnTe and CdTe. The difference between two contacts on one III–V crystal was worse than predicting none, and so was that between two nitrides or other such compounds on Si or Ge. On Ge, counting a later comparison, six of the seven contacts that were calculated under 0.35 eV measure 0.49 to 0.60. The ordered alloys, InAs, GaSb, AlSb, AlP, BP, BAs, BeTe, CdSe, the polar faces of CdS, compound contacts on any of these but Si and Ge, hole barriers, interface energies and the effect of changing the face are unchecked.", "properties": {"electron barrier": {"bar": "missed, with an error in a change of 0.42 eV, against a bar of 0.40 and 1.50 for predicting no change, once two partly finished cases are counted", "least_change_taken_as_resolved": "0.45 eV"}}, "failed": {"a barrier's change between two contacts on one III–V crystal": "an error in a change of 0.22 eV, against a bar of 0.40 and 0.17 for predicting no change", "a barrier's change between two nitrides or other such compounds on Si or Ge": "an error in a change of 0.36 eV, against a bar of 0.40 and 0.26 for predicting no change"}}, "notes": ["arsenic's chemical potential is against its layers as r²SCAN relaxed them, which lie much further apart than in grey arsenic", "every interface is clean and at 0 K; the search lets the outer 3 to 4 Å of each crystal mix, which for a reactive metal can take up most or all of the contact, as that may be only 11 Å thick", "the search is short and can miss the lowest arrangement, and the barriers have no image lowering or band bending", "the k-mesh is shifted to leave out the zone's centre, so states at a band's very edge aren't sampled; a negative barrier means that the Fermi level lies in the band, and its size is rough", "VASP supplied the band edges' small steps from the k-mesh to the true extrema, and the spin–orbit shift", "the two mixed elements' chemical potentials differ as the energies of formation of AlAs and GaAs do, or as nearly as the contact allows", "AlGaAs₂ is an ordered crystal, which stands for the alloy with equal parts", "a parent compound's calculated gap is 0.2 to 0.4 eV too narrow, so this crystal's is probably narrower than the real alloy's"], "caution": "Some of these results are doubtful; see the notes after them.", "electron_barrier_eV": 0.92, "hole_barrier_eV": 0.82, "hse06_band_gap_eV": 1.74, "interface_energy_J_per_m2": 2.33, "interface_energy_with_no_reservoir_J_per_m2": 2.51, "values_are": "means over the cells", "cells_without_a_result": 0, "barrier_standard_error_eV": 0.1, "barrier_standard_error_is": "from the 0.14 eV by which such a contact's cells usually scatter", "chemical_potentials_against_the_elements_eV": {"Al": -0.79, "Ga": -0.45, "As": -0.45, "W": -0.47, "Si": -0.23}, "cells": [{"contact_face": "(001)", "contact_strains_percent": [-1.2, -1.2], "area_angstrom2": 80.6, "formula": "Al20As45Ga24Si63W32", "electron_barrier_eV": 0.9, "hole_barrier_eV": 0.84, "interface_energy_J_per_m2": 2.47, "k_mesh": [4, 4, 1], "largest_force_eV_per_angstrom": 0.082, "relaxation_settled": true, "thickest_mixed_layer_angstrom": 0.0, "contact_atoms": 95, "contact_atoms_over_3.6_angstrom_from_the_semiconductors": 72, "structure_from_the_learned_potential": {"lattice_angstrom": [[4.015, 8.029, 0.0], [-8.029, 4.015, 0.0], [2.342, -3.741, 41.556]], "species": ["Si", "Si", "Si", "Si", "Si", "Si", "Si", "Si", "W", "W", "W", "W", "W", "W", "W", "W", "Si", "Si", "Si", "Si", "Si", "Si", "Si", "Ga", "Ga", "Ga", "Ga", "As", "As", "As", "As", "As", "Al", "Al", "Al", "Al", "Al", "As", "As", "As", "As", "As", "Ga", "Ga", "Ga", "Ga", "Ga", "As", "As", "As", "As", "As", "Al", "Al", "Al", "Al", "Al", "As", "As", "As", "As", "As", "Ga", "Ga", "Ga", "Ga", "Ga", "As", "As", "As", "As", "As", "Al", "Al", "Al", "Al", "Al", "As", "As", "As", "As", "As", "Ga", "Ga", "Ga", "Ga", "Ga", "As", "As", "As", "As", "As", "Al", "Al", "Al", "Al", "Al", "As", "As", "As", "As", "As", "Ga", "Ga", "Ga", "Ga", "As", "Ga", "As", "As", "As", "As", "Si", "Si", "Si", "Si", "Si", "Si", "Si", "Si", "W", "W", "W", "W", "W", "W", "W", "W", "Si", "Si", "Si", "Si", "Si", "Si", "Si", "Si", "Si", "Si", "Si", "Si", "Si", "Si", "Si", "Si", "W", "W", "W", "W", "W", "W", "W", "W", "Si", "Si", "Si", "Si", "Si", "Si", "Si", "Si", "Si", "Si", "Si", "Si", "Si", "Si", "Si", "Si", "W", "W", "W", "W", "W", "W", "W", "W", "Si", "Si", "Si", "Si", "Si", "Si", "Si", "Si"], "cartesian_positions_angstrom": [[-4.084, 7.05, -16.627], [-0.079, 5.018, -16.631], [0.918, 2.011, -16.603], [2.943, 6.044, -16.595], [-1.081, 8.047, -16.593], [1.936, 9.044, -16.586], [-2.089, 11.041, -16.58], [-3.091, 4.013, -16.554], [1.933, 4.032, -15.408], [-2.072, 6.05, -15.382], [-5.119, 5.051, -15.377], [-1.056, 3.013, -15.365], [0.933, 7.026, -15.339], [-3.096, 9.045, -15.325], [-0.089, 10.021, -15.305], [3.94, 8.04, -15.239], [-0.105, 5.113, -14.097], [-4.07, 6.895, -14.09], [1.839, 9.019, -14.001], [2.932, 6.034, -14.006], [0.938, 2.025, -14.003], [-5.955, 3.104, -13.984], [-1.107, 7.996, -13.954], [-3.086, 4.057, -13.74], [3.956, 8.055, -12.442], [-4.077, 8.473, -12.338], [0.021, 3.59, -12.29], [-1.802, 8.074, -11.506], [-5.873, 3.88, -11.475], [1.761, 8.187, -11.456], [-2.181, 3.967, -11.33], [2.001, 4.034, -10.999], [-1.984, 6.052, -10.042], [-1.922, 10.009, -9.961], [-5.954, 5.888, -9.903], [1.943, 6.191, -9.892], [-2.084, 2.007, -9.886], [-3.991, 10.064, -8.583], [0.001, 1.976, -8.558], [-3.948, 6.004, -8.535], [-0.052, 6.067, -8.509], [-0.017, 10.031, -8.434], [-4.037, 8.048, -7.139], [0.019, 4.005, -7.131], [-4.001, 12.038, -7.098], [-3.981, 4.027, -7.062], [-0.034, 8.031, -7.035], [-6.012, 4.023, -5.667], [2.008, 4.016, -5.687], [2.014, 8.021, -5.668], [-1.971, 4.011, -5.667], [-2.052, 8.033, -5.66], [-2.007, 10.037, -4.256], [-6.022, 6.022, -4.256], [2.007, 6.022, -4.256], [-2.007, 2.007, -4.256], [-2.007, 6.022, -4.256], [0.0, 10.037, -2.844], [-4.015, 6.022, -2.844], [-4.015, 10.037, -2.844], [0.0, 2.007, -2.844], [0.0, 6.022, -2.844], [-4.015, 4.015, -1.422], [-4.015, 8.029, -1.422], [0.0, 0.0, -1.422], [0.0, 4.015, -1.422], [0.0, 8.029, -1.422], [-6.022, 4.015, 0.0], [2.007, 4.015, 0.0], [2.007, 8.029, 0.0], [-2.007, 4.015, 0.0], [-2.007, 8.029, 0.0], [-2.007, 10.037, 1.411], [-6.022, 6.022, 1.411], [2.007, 6.022, 1.411], [-2.007, 2.007, 1.411], [-2.007, 6.022, 1.411], [0.0, 10.037, 2.822], [-4.015, 6.022, 2.822], [-4.015, 10.037, 2.822], [0.0, 2.007, 2.822], [0.0, 6.022, 2.822], [-4.015, 4.015, 4.245], [-4.015, 8.029, 4.245], [0.0, 0.0, 4.245], [0.0, 4.015, 4.245], [0.0, 8.029, 4.245], [-6.008, 4.035, 5.648], [1.981, 3.938, 5.668], [1.977, 8.038, 5.708], [-1.984, 4.034, 5.664], [-1.988, 8.026, 5.706], [1.868, 5.947, 7.018], [-1.892, 10.091, 7.054], [-1.928, 2.064, 7.107], [-2.063, 6.007, 7.121], [-5.992, 5.967, 7.144], [-4.077, 9.983, 8.18], [-3.868, 2.279, 8.533], [0.071, 1.945, 8.585], [-4.023, 5.907, 8.614], [-0.119, 6.028, 8.62], [-3.962, 8.082, 9.633], [0.064, 8.193, 9.674], [3.851, 7.836, 9.695], [-3.772, 4.14, 10.422], [-1.178, 4.879, 10.699], [0.329, 2.981, 10.816], [-1.973, 8.723, 10.894], [-6.203, 3.158, 10.939], [1.907, 7.953, 11.249], [-5.667, 8.301, 11.317], [-3.761, 4.304, 13.074], [2.236, 6.33, 13.094], [-0.8, 5.341, 13.123], [0.263, 2.214, 13.139], [1.351, 9.273, 13.2], [-1.8, 8.325, 13.221], [-4.77, 7.279, 13.222], [-2.702, 11.322, 13.228], [-1.743, 3.29, 14.477], [-2.771, 6.317, 14.5], [0.242, 7.304, 14.512], [1.234, 4.304, 14.517], [-0.715, 10.309, 14.521], [-5.757, 5.305, 14.524], [-3.775, 9.334, 14.54], [3.302, 8.301, 14.56], [-3.746, 4.296, 15.746], [-0.762, 5.301, 15.76], [0.26, 2.294, 15.766], [2.252, 6.306, 15.77], [1.278, 9.308, 15.778], [-4.772, 7.321, 15.781], [-1.756, 8.316, 15.787], [-2.726, 11.316, 15.8], [1.249, 4.301, 17.076], [-5.76, 5.304, 17.088], [-2.76, 6.305, 17.081], [-1.748, 3.294, 17.076], [3.276, 8.311, 17.095], [-3.764, 9.321, 17.09], [-0.734, 10.32, 17.085], [0.255, 7.306, 17.083], [-0.751, 5.304, 18.401], [0.257, 2.295, 18.408], [-4.763, 7.313, 18.407], [-3.754, 4.3, 18.398], [1.262, 9.317, 18.405], [2.261, 6.307, 18.409], [-2.749, 11.324, 18.414], [-1.751, 8.314, 18.407], [1.26, 4.3, 19.695], [-5.762, 5.303, 19.694], [-2.754, 6.307, 19.695], [-1.749, 3.296, 19.692], [3.27, 8.313, 19.701], [-3.757, 9.318, 19.699], [-0.743, 10.321, 19.696], [0.257, 7.31, 19.697], [-0.745, 5.304, 21.033], [0.258, 2.291, 21.032], [-4.761, 7.311, 21.034], [-3.756, 4.3, 21.028], [1.262, 9.316, 21.033], [2.265, 6.306, 21.037], [-2.755, 11.324, 21.037], [-1.75, 8.313, 21.034], [-2.75, 6.312, 22.326], [-1.749, 3.299, 22.313], [1.262, 4.304, 22.328], [-5.764, 5.305, 22.314], [-0.75, 10.318, 22.319], [0.255, 7.311, 22.336], [3.266, 8.311, 22.332], [-3.758, 9.315, 22.336], [-0.74, 5.308, 23.647], [0.256, 2.289, 23.632], [-4.759, 7.313, 23.643], [-3.756, 4.299, 23.63], [1.26, 9.315, 23.637], [2.266, 6.309, 23.655], [-2.76, 11.321, 23.644], [-1.747, 8.315, 23.648]]}, "structure_relaxed_in_r2scan": {"lattice_angstrom": [[4.015, 8.029, 0.0], [-8.029, 4.015, 0.0], [2.339, -3.754, 41.567]], "species": ["Si", "Si", "Si", "Si", "Si", "Si", "Si", "Si", "W", "W", "W", "W", "W", "W", "W", "W", "Si", "Si", "Si", "Si", "Si", "Si", "Si", "Ga", "Ga", "Ga", "Ga", "As", "As", "As", "As", "As", "Al", "Al", "Al", "Al", "Al", "As", "As", "As", "As", "As", "Ga", "Ga", "Ga", "Ga", "Ga", "As", "As", "As", "As", "As", "Al", "Al", "Al", "Al", "Al", "As", "As", "As", "As", "As", "Ga", "Ga", "Ga", "Ga", "Ga", "As", "As", "As", "As", "As", "Al", "Al", "Al", "Al", "Al", "As", "As", "As", "As", "As", "Ga", "Ga", "Ga", "Ga", "Ga", "As", "As", "As", "As", "As", "Al", "Al", "Al", "Al", "Al", "As", "As", "As", "As", "As", "Ga", "Ga", "Ga", "Ga", "As", "Ga", "As", "As", "As", "As", "Si", "Si", "Si", "Si", "Si", "Si", "Si", "Si", "W", "W", "W", "W", "W", "W", "W", "W", "Si", "Si", "Si", "Si", "Si", "Si", "Si", "Si", "Si", "Si", "Si", "Si", "Si", "Si", "Si", "Si", "W", "W", "W", "W", "W", "W", "W", "W", "Si", "Si", "Si", "Si", "Si", "Si", "Si", "Si", "Si", "Si", "Si", "Si", "Si", "Si", "Si", "Si", "W", "W", "W", "W", "W", "W", "W", "W", "Si", "Si", "Si", "Si", "Si", "Si", "Si", "Si"], "cartesian_positions_angstrom": [[-4.083, 7.064, -16.659], [-0.073, 5.007, -16.663], [0.912, 2.02, -16.642], [2.945, 6.031, -16.63], [-1.055, 8.024, -16.633], [1.935, 9.054, -16.612], [-2.097, 11.031, -16.606], [-3.125, 4.034, -16.604], [1.931, 4.028, -15.433], [-2.071, 6.048, -15.408], [-5.149, 5.06, -15.413], [-1.068, 3.021, -15.427], [0.964, 7.016, -15.373], [-3.094, 9.038, -15.395], [-0.102, 10.015, -15.286], [3.94, 8.043, -15.159], [-0.088, 5.134, -14.111], [-4.081, 6.871, -14.108], [1.828, 9.0, -13.989], [3.001, 6.0, -14.015], [0.84, 2.061, -14.011], [-5.94, 3.165, -13.957], [-1.054, 7.932, -13.969], [-3.126, 4.136, -13.727], [3.945, 8.049, -12.451], [-4.081, 8.383, -12.323], [0.062, 3.689, -12.267], [-1.778, 8.06, -11.501], [-5.879, 3.901, -11.45], [1.745, 8.137, -11.435], [-2.2, 3.958, -11.362], [2.019, 4.031, -10.912], [-1.993, 6.034, -10.052], [-1.93, 10.01, -9.97], [-5.975, 5.874, -9.86], [1.961, 6.195, -9.841], [-2.087, 1.983, -9.907], [-3.975, 10.06, -8.55], [-0.022, 1.973, -8.537], [-3.948, 5.998, -8.517], [-0.063, 6.055, -8.498], [-0.019, 10.028, -8.441], [-4.033, 8.038, -7.127], [0.01, 4.004, -7.122], [-4.005, 12.037, -7.082], [-3.982, 4.016, -7.062], [-0.04, 8.027, -7.042], [-6.011, 4.024, -5.665], [2.005, 4.015, -5.685], [2.005, 8.02, -5.667], [-1.978, 4.01, -5.661], [-2.049, 8.032, -5.655], [-2.007, 10.037, -4.256], [-6.022, 6.022, -4.256], [2.007, 6.022, -4.256], [-2.007, 2.007, -4.256], [-2.007, 6.022, -4.256], [0.0, 10.037, -2.844], [-4.015, 6.022, -2.844], [-4.015, 10.037, -2.844], [0.0, 2.007, -2.844], [0.0, 6.022, -2.844], [-4.015, 4.015, -1.422], [-4.015, 8.029, -1.422], [0.0, 0.0, -1.422], [0.0, 4.015, -1.422], [0.0, 8.029, -1.422], [-6.022, 4.015, 0.0], [2.007, 4.015, 0.0], [2.007, 8.029, 0.0], [-2.007, 4.015, 0.0], [-2.007, 8.029, 0.0], [-2.007, 10.037, 1.411], [-6.022, 6.022, 1.411], [2.007, 6.022, 1.411], [-2.007, 2.007, 1.411], [-2.007, 6.022, 1.411], [0.0, 10.037, 2.822], [-4.015, 6.022, 2.822], [-4.015, 10.037, 2.822], [0.0, 2.007, 2.822], [0.0, 6.022, 2.822], [-4.015, 4.015, 4.245], [-4.015, 8.029, 4.245], [0.0, 0.0, 4.245], [0.0, 4.015, 4.245], [0.0, 8.029, 4.245], [-6.009, 4.039, 5.65], [1.987, 3.945, 5.658], [1.992, 8.063, 5.684], [-1.989, 4.044, 5.666], [-1.993, 8.024, 5.695], [1.873, 5.975, 6.987], [-1.875, 10.082, 7.054], [-1.927, 2.067, 7.113], [-2.038, 6.019, 7.145], [-5.983, 5.982, 7.147], [-4.068, 9.976, 8.161], [-3.867, 2.295, 8.536], [0.081, 1.941, 8.585], [-4.031, 5.924, 8.642], [-0.064, 6.015, 8.591], [-3.999, 8.109, 9.659], [0.076, 8.183, 9.644], [3.88, 7.821, 9.686], [-3.818, 4.174, 10.484], [-1.227, 4.895, 10.733], [0.253, 2.98, 10.833], [-1.97, 8.676, 10.905], [-6.194, 3.093, 10.952], [1.939, 7.946, 11.222], [-5.71, 8.311, 11.393], [-3.772, 4.386, 13.036], [2.183, 6.321, 13.041], [-0.89, 5.372, 13.089], [0.245, 2.164, 13.134], [1.396, 9.233, 13.179], [-1.796, 8.302, 13.218], [-4.762, 7.271, 13.239], [-2.638, 11.298, 13.224], [-1.787, 3.29, 14.414], [-2.792, 6.321, 14.518], [0.238, 7.284, 14.454], [1.23, 4.278, 14.5], [-0.703, 10.292, 14.52], [-5.75, 5.273, 14.488], [-3.789, 9.356, 14.504], [3.316, 8.253, 14.541], [-3.752, 4.289, 15.739], [-0.778, 5.284, 15.732], [0.254, 2.268, 15.738], [2.232, 6.283, 15.749], [1.3, 9.274, 15.754], [-4.8, 7.328, 15.773], [-1.762, 8.316, 15.773], [-2.699, 11.299, 15.793], [1.24, 4.286, 17.06], [-5.766, 5.295, 17.075], [-2.764, 6.294, 17.075], [-1.756, 3.282, 17.055], [3.272, 8.295, 17.079], [-3.77, 9.31, 17.078], [-0.732, 10.304, 17.078], [0.245, 7.288, 17.065], [-0.755, 5.29, 18.375], [0.249, 2.28, 18.379], [-4.767, 7.3, 18.387], [-3.758, 4.284, 18.378], [1.258, 9.3, 18.376], [2.253, 6.293, 18.382], [-2.755, 11.31, 18.392], [-1.752, 8.299, 18.391], [1.253, 4.288, 19.676], [-5.766, 5.291, 19.674], [-2.758, 6.293, 19.678], [-1.757, 3.283, 19.671], [3.265, 8.297, 19.68], [-3.762, 9.306, 19.68], [-0.749, 10.308, 19.679], [0.25, 7.295, 19.678], [-0.748, 5.287, 21.013], [0.253, 2.28, 21.007], [-4.767, 7.299, 21.014], [-3.76, 4.286, 21.01], [1.258, 9.302, 21.012], [2.258, 6.291, 21.019], [-2.759, 11.312, 21.016], [-1.755, 8.3, 21.015], [-2.751, 6.298, 22.307], [-1.753, 3.277, 22.284], [1.26, 4.29, 22.305], [-5.769, 5.298, 22.288], [-0.756, 10.303, 22.302], [0.252, 7.299, 22.316], [3.262, 8.294, 22.308], [-3.764, 9.3, 22.32], [-0.746, 5.288, 23.626], [0.251, 2.274, 23.608], [-4.759, 7.297, 23.625], [-3.761, 4.284, 23.613], [1.252, 9.304, 23.618], [2.26, 6.296, 23.64], [-2.764, 11.315, 23.621], [-1.754, 8.302, 23.624]]}}, {"contact_face": "(112)", "contact_strains_percent": [-0.6, -1.2], "area_angstrom2": 80.6, "formula": "Al20As45Ga20Si51W24", "electron_barrier_eV": 0.95, "hole_barrier_eV": 0.79, "interface_energy_J_per_m2": 2.19, "k_mesh": [4, 4, 1], "largest_force_eV_per_angstrom": 0.11, "relaxation_settled": true, "thickest_mixed_layer_angstrom": 0.0, "contact_atoms": 75, "contact_atoms_over_3.6_angstrom_from_the_semiconductors": 52, "structure_from_the_learned_potential": {"lattice_angstrom": [[4.015, 8.029, 0.0], [-8.029, 4.015, 0.0], [-1.477, -2.18, 37.465]], "species": ["Si", "Si", "Si", "Si", "W", "W", "W", "W", "Si", "Si", "Si", "Si", "Si", "Si", "Si", "Si", "W", "W", "W", "W", "Si", "Si", "Si", "As", "As", "As", "As", "As", "Al", "Al", "Al", "Al", "Al", "As", "As", "As", "As", "As", "Ga", "Ga", "Ga", "Ga", "Ga", "As", "As", "As", "As", "As", "Al", "Al", "Al", "Al", "Al", "As", "As", "As", "As", "As", "Ga", "Ga", "Ga", "Ga", "Ga", "As", "As", "As", "As", "As", "Al", "Al", "Al", "Al", "Al", "As", "As", "As", "As", "As", "Ga", "Ga", "Ga", "Ga", "Ga", "As", "As", "As", "As", "As", "Al", "Al", "Al", "Al", "Al", "As", "As", "As", "As", "As", "Ga", "Ga", "Ga", "Ga", "Ga", "As", "As", "As", "As", "As", "Si", "Si", "Si", "Si", "Si", "Si", "Si", "Si", "W", "W", "W", "W", "Si", "Si", "Si", "Si", "Si", "Si", "Si", "Si", "W", "W", "W", "W", "Si", "Si", "Si", "Si", "Si", "Si", "Si", "Si", "W", "W", "W", "W", "Si", "Si", "Si", "Si", "Si", "Si", "Si", "Si", "W", "W", "W", "W", "Si", "Si", "Si", "Si"], "cartesian_positions_angstrom": [[-2.114, 7.186, -15.954], [1.889, 5.152, -15.925], [-0.109, 1.155, -15.892], [-4.11, 3.177, -15.892], [-2.615, 11.194, -15.371], [1.389, 9.169, -15.358], [-0.63, 5.152, -15.304], [-4.621, 7.178, -15.289], [2.914, 7.184, -14.592], [-1.126, 9.267, -14.577], [-3.096, 5.172, -14.516], [0.878, 3.128, -14.495], [0.458, 7.147, -14.063], [-5.645, 5.085, -13.992], [-3.628, 9.262, -13.967], [-1.636, 2.991, -13.914], [-2.044, 7.254, -13.418], [1.849, 5.154, -13.4], [-0.069, 1.018, -13.343], [-4.121, 3.201, -13.316], [-4.377, 7.353, -12.716], [-0.582, 5.274, -12.728], [-0.025, 8.878, -12.28], [-6.174, 3.959, -11.636], [2.162, 8.151, -11.509], [-2.267, 3.999, -11.443], [-6.031, 7.873, -11.179], [-1.848, 8.081, -10.996], [2.088, 6.088, -10.031], [-6.045, 5.766, -9.942], [-1.96, 2.045, -9.941], [-2.094, 10.214, -9.917], [-2.05, 5.943, -9.847], [0.056, 5.979, -8.593], [-4.02, 2.072, -8.566], [0.012, 1.984, -8.5], [-4.065, 6.003, -8.487], [-4.048, 10.088, -8.481], [-0.019, 8.041, -7.175], [0.059, 4.015, -7.106], [-4.027, 8.04, -7.102], [-3.994, 4.006, -7.056], [-0.034, 0.017, -7.038], [-6.022, 4.013, -5.655], [2.026, 4.015, -5.653], [1.956, 8.033, -5.672], [-1.963, 4.016, -5.674], [-2.002, 8.026, -5.7], [-2.007, 10.037, -4.256], [-6.022, 6.022, -4.256], [2.007, 6.022, -4.256], [-2.007, 2.007, -4.256], [-2.007, 6.022, -4.256], [0.0, 10.037, -2.844], [-4.015, 6.022, -2.844], [-4.015, 10.037, -2.844], [0.0, 2.007, -2.844], [0.0, 6.022, -2.844], [-4.015, 4.015, -1.422], [-4.015, 8.029, -1.422], [0.0, 0.0, -1.422], [0.0, 4.015, -1.422], [0.0, 8.029, -1.422], [-6.022, 4.015, 0.0], [2.007, 4.015, 0.0], [2.007, 8.029, 0.0], [-2.007, 4.015, 0.0], [-2.007, 8.029, 0.0], [-2.007, 10.037, 1.411], [-6.022, 6.022, 1.411], [2.007, 6.022, 1.411], [-2.007, 2.007, 1.411], [-2.007, 6.022, 1.411], [0.0, 10.037, 2.822], [-4.015, 6.022, 2.822], [-4.015, 10.037, 2.822], [0.0, 2.007, 2.822], [0.0, 6.022, 2.822], [-4.015, 4.015, 4.245], [-4.015, 8.029, 4.245], [0.0, 0.0, 4.245], [0.0, 4.015, 4.245], [0.0, 8.029, 4.245], [-6.011, 4.01, 5.661], [2.029, 4.002, 5.676], [1.991, 8.033, 5.684], [-2.022, 4.009, 5.666], [-2.009, 8.028, 5.702], [2.017, 6.013, 7.071], [-5.978, 6.001, 7.076], [-2.063, 2.019, 7.089], [-2.055, 5.998, 7.089], [-1.96, 10.058, 7.092], [-0.002, 2.012, 8.415], [-0.023, 5.898, 8.445], [-3.975, 10.14, 8.474], [-4.032, 5.945, 8.588], [-4.019, 2.037, 8.609], [-4.037, 8.098, 9.779], [0.015, 7.904, 9.799], [0.012, 0.128, 9.919], [-0.067, 3.898, 9.931], [-4.011, 3.986, 10.214], [1.995, 4.278, 11.165], [-2.026, 7.819, 11.129], [1.999, 7.989, 11.261], [-6.161, 4.303, 11.552], [-1.903, 3.846, 11.631], [-1.679, 5.997, 12.621], [2.037, 6.147, 12.799], [-5.402, 7.294, 13.163], [1.002, 9.025, 13.154], [-2.638, 10.81, 13.227], [-1.584, 8.765, 13.271], [-3.586, 5.066, 13.76], [0.328, 2.96, 13.784], [-6.073, 5.055, 14.305], [-2.106, 2.982, 14.322], [-0.054, 7.021, 14.347], [-4.102, 9.057, 14.379], [-4.59, 2.979, 14.899], [-0.573, 0.982, 14.927], [-2.553, 7.116, 14.944], [1.435, 5.053, 14.963], [-1.073, 5.022, 15.547], [0.949, 9.003, 15.651], [-3.122, 11.058, 15.658], [-5.068, 7.06, 15.692], [-3.593, 5.024, 16.288], [-1.568, 9.048, 16.335], [0.424, 3.0, 16.325], [2.442, 7.028, 16.351], [-6.093, 5.018, 16.946], [-2.085, 3.014, 16.938], [-4.077, 9.042, 16.94], [-0.075, 7.013, 16.92], [-2.577, 7.02, 17.595], [1.43, 5.016, 17.607], [-4.594, 3.002, 17.592], [-0.582, 0.993, 17.603], [0.93, 9.031, 18.264], [-3.08, 11.047, 18.262], [-1.085, 5.003, 18.24], [-5.098, 7.017, 18.262], [-3.585, 5.014, 18.906], [0.424, 3.003, 18.919], [-1.576, 9.031, 18.907], [2.434, 7.02, 18.91], [-0.078, 7.014, 19.568], [-4.09, 9.022, 19.57], [-2.091, 2.986, 19.572], [-6.101, 5.003, 19.584], [-0.583, 0.988, 20.235], [-4.594, 3.004, 20.22], [1.423, 4.994, 20.214], [-2.591, 7.012, 20.198], [-1.088, 5.001, 20.842], [-5.098, 7.01, 20.881], [0.923, 9.012, 20.9], [-3.086, 11.027, 20.882]]}, "structure_relaxed_in_r2scan": {"lattice_angstrom": [[4.015, 8.029, 0.0], [-8.029, 4.015, 0.0], [-1.499, -2.205, 37.475]], "species": ["Si", "Si", "Si", "Si", "W", "W", "W", "W", "Si", "Si", "Si", "Si", "Si", "Si", "Si", "Si", "W", "W", "W", "W", "Si", "Si", "Si", "As", "As", "As", "As", "As", "Al", "Al", "Al", "Al", "Al", "As", "As", "As", "As", "As", "Ga", "Ga", "Ga", "Ga", "Ga", "As", "As", "As", "As", "As", "Al", "Al", "Al", "Al", "Al", "As", "As", "As", "As", "As", "Ga", "Ga", "Ga", "Ga", "Ga", "As", "As", "As", "As", "As", "Al", "Al", "Al", "Al", "Al", "As", "As", "As", "As", "As", "Ga", "Ga", "Ga", "Ga", "Ga", "As", "As", "As", "As", "As", "Al", "Al", "Al", "Al", "Al", "As", "As", "As", "As", "As", "Ga", "Ga", "Ga", "Ga", "Ga", "As", "As", "As", "As", "As", "Si", "Si", "Si", "Si", "Si", "Si", "Si", "Si", "W", "W", "W", "W", "Si", "Si", "Si", "Si", "Si", "Si", "Si", "Si", "W", "W", "W", "W", "Si", "Si", "Si", "Si", "Si", "Si", "Si", "Si", "W", "W", "W", "W", "Si", "Si", "Si", "Si", "Si", "Si", "Si", "Si", "W", "W", "W", "W", "Si", "Si", "Si", "Si"], "cartesian_positions_angstrom": [[-2.096, 7.213, -15.957], [1.897, 5.182, -15.935], [-0.107, 1.177, -15.909], [-4.101, 3.201, -15.912], [-2.616, 11.218, -15.375], [1.393, 9.2, -15.37], [-0.615, 5.177, -15.287], [-4.609, 7.204, -15.288], [2.904, 7.218, -14.543], [-1.124, 9.301, -14.561], [-3.105, 5.203, -14.503], [0.892, 3.116, -14.504], [0.46, 7.185, -14.035], [-5.636, 5.107, -14.009], [-3.637, 9.261, -14.03], [-1.635, 3.013, -13.906], [-2.047, 7.269, -13.421], [1.819, 5.146, -13.394], [-0.053, 1.028, -13.334], [-4.13, 3.203, -13.356], [-4.351, 7.427, -12.697], [-0.612, 5.292, -12.725], [-0.036, 8.9, -12.28], [-6.168, 3.989, -11.633], [2.184, 8.145, -11.513], [-2.298, 3.966, -11.429], [-6.072, 7.886, -11.189], [-1.813, 8.072, -10.959], [2.071, 6.116, -10.019], [-6.01, 5.769, -9.937], [-1.954, 2.03, -9.929], [-2.115, 10.228, -9.921], [-2.05, 5.909, -9.873], [0.043, 5.967, -8.584], [-4.032, 2.063, -8.56], [0.029, 1.973, -8.497], [-4.046, 5.988, -8.472], [-4.059, 10.073, -8.47], [-0.022, 8.034, -7.175], [0.057, 4.004, -7.104], [-4.03, 8.027, -7.094], [-3.996, 3.99, -7.049], [-0.034, 0.007, -7.038], [-6.026, 4.01, -5.654], [2.021, 4.012, -5.65], [1.956, 8.032, -5.672], [-1.967, 4.015, -5.672], [-2.004, 8.026, -5.696], [-2.007, 10.037, -4.256], [-6.022, 6.022, -4.256], [2.007, 6.022, -4.256], [-2.007, 2.007, -4.256], [-2.007, 6.022, -4.256], [0.0, 10.037, -2.844], [-4.015, 6.022, -2.844], [-4.015, 10.037, -2.844], [0.0, 2.007, -2.844], [0.0, 6.022, -2.844], [-4.015, 4.015, -1.422], [-4.015, 8.029, -1.422], [0.0, 0.0, -1.422], [0.0, 4.015, -1.422], [0.0, 8.029, -1.422], [-6.022, 4.015, 0.0], [2.007, 4.015, 0.0], [2.007, 8.029, 0.0], [-2.007, 4.015, 0.0], [-2.007, 8.029, 0.0], [-2.007, 10.037, 1.411], [-6.022, 6.022, 1.411], [2.007, 6.022, 1.411], [-2.007, 2.007, 1.411], [-2.007, 6.022, 1.411], [0.0, 10.037, 2.822], [-4.015, 6.022, 2.822], [-4.015, 10.037, 2.822], [0.0, 2.007, 2.822], [0.0, 6.022, 2.822], [-4.015, 4.015, 4.245], [-4.015, 8.029, 4.245], [0.0, 0.0, 4.245], [0.0, 4.015, 4.245], [0.0, 8.029, 4.245], [-6.008, 4.02, 5.653], [2.029, 4.011, 5.667], [1.99, 8.037, 5.676], [-2.02, 4.016, 5.659], [-2.008, 8.035, 5.689], [2.017, 6.019, 7.076], [-5.969, 6.014, 7.075], [-2.056, 2.023, 7.088], [-2.045, 6.007, 7.091], [-1.96, 10.067, 7.088], [0.007, 2.028, 8.396], [-0.019, 5.92, 8.456], [-3.974, 10.151, 8.461], [-4.021, 5.97, 8.584], [-4.013, 2.041, 8.598], [-3.986, 8.123, 9.8], [-0.008, 7.922, 9.826], [0.034, 0.142, 9.897], [-0.032, 3.906, 9.926], [-3.988, 3.998, 10.194], [2.031, 4.292, 11.153], [-2.009, 7.887, 11.196], [2.019, 7.998, 11.227], [-6.141, 4.301, 11.51], [-1.89, 3.849, 11.596], [-1.675, 5.988, 12.636], [2.012, 6.175, 12.814], [-5.418, 7.305, 13.164], [1.096, 8.954, 13.193], [-2.721, 10.834, 13.185], [-1.608, 8.822, 13.384], [-3.589, 5.028, 13.768], [0.346, 3.014, 13.793], [-6.069, 5.046, 14.288], [-2.097, 2.974, 14.319], [-0.047, 7.018, 14.344], [-4.109, 9.061, 14.41], [-4.639, 2.918, 14.727], [-0.551, 0.992, 14.907], [-2.596, 7.082, 14.91], [1.422, 5.011, 14.939], [-1.087, 4.996, 15.534], [0.936, 9.004, 15.646], [-3.135, 11.058, 15.615], [-5.082, 7.032, 15.698], [-3.602, 5.019, 16.293], [-1.583, 9.033, 16.296], [0.418, 2.977, 16.331], [2.434, 7.02, 16.328], [-6.101, 4.989, 16.933], [-2.102, 3.0, 16.928], [-4.093, 9.03, 16.94], [-0.09, 6.996, 16.899], [-2.592, 7.003, 17.564], [1.413, 5.009, 17.582], [-4.604, 2.989, 17.568], [-0.595, 0.985, 17.595], [0.918, 9.021, 18.251], [-3.093, 11.036, 18.254], [-1.091, 5.002, 18.252], [-5.11, 7.017, 18.278], [-3.601, 5.004, 18.911], [0.41, 2.994, 18.925], [-1.592, 9.02, 18.884], [2.417, 7.006, 18.888], [-0.084, 7.014, 19.568], [-4.103, 9.027, 19.575], [-2.104, 2.982, 19.57], [-6.11, 4.995, 19.575], [-0.596, 0.981, 20.232], [-4.606, 2.994, 20.207], [1.408, 4.994, 20.225], [-2.601, 7.011, 20.19], [-1.107, 5.003, 20.867], [-5.115, 7.002, 20.88], [0.908, 9.014, 20.916], [-3.097, 11.027, 20.903]]}}], "notes_on_the_results": {"notes": ["in cell 2 the two interfaces together are rich in the semiconductor's anions, as the search could choose among a face's endings and add atoms; a real contact with fewer to draw on could have another barrier", "the search could add or remove atoms at the chemical potentials given, as if from a reservoir, and the interface energy includes what that gained; had the two crystals been their only source, with pure elements left over or the alloy's proportions shifted, the same cells would give 2.51 J/m², or less if those elements reacted in turn", "along (001) this ordered alloy is a stack of pure planes, and the search tried only three of each face's four endings, so which parent compound's layer meets the contact, and a surplus of up to a plane, may come from that limit or from only a slight preference"]}, "run_times": ["structure search with the learned potential PET-MAD, 6 runs (120 to 193 atoms): 511 to 1,042 s each on 16 vCPUs (AMD EPYC, Intel Xeon).", "r²SCAN relaxation in our DFT code, 2 runs (160 to 184 atoms): 255 to 378 s each on 16 vCPUs (AMD EPYC).", "r²SCAN single point in our DFT code (184 atoms): 749 s on 60 vCPUs (Intel Xeon).", "r²SCAN single point in our DFT code (160 atoms): 233 s on 16 vCPUs (AMD EPYC)."]}